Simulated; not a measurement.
{"formula": "K2HgTeSe", "space_group": "P2_1/m", "property": "orbital make-up of the electronic states", "method": {"name": "r²SCAN+rVV10, with Löwdin's projections of the states", "program": "our DFT code", "known_error": "In our tests on 61 crystals, our DFT code and VASP agreed within 0.05 eV on a centre and 1 point on a share nine times in ten, but another choice of orbitals often changes a share by 10 to 60% of itself, and typically moves a centre by 0.1 eV, or by 0.3 for an early metal's d and 0.7 for a metal's p."}, "notes": ["Our DFT code projects the states on free atoms' orbitals, made orthogonal by Löwdin's method, and our own script averages over energy, so counts and shares are approximate.", "A shell's centre is the mean energy of the middle 80% of its filled states, over all its element's atoms, and its marks are the means around their 10% and 90% points. Its count includes its share of the bonds, so a formally empty shell has one too.", "Energies are from the valence-band top, and states are counted down to −17 eV. A shell may have gaps between its marks, so its centre is a mean and needn't be a level. Weight in a distant band can pull a mark far out, and the centre too.", "The shares of the highest filled and the lowest empty state are means over any states that are degenerate with them. Those within 0.3 eV can differ, since a flatter band nearby can outweigh that state.", "These states are calculated without spin–orbit coupling, which would split Hg 5d, Se 4p and Te 5p.", "The remaining notes are on the crystal's structure and ground state.", "Without spin–orbit coupling, a narrow gap in r²SCAN+rVV10 of a compound of Sb, Te, Hg or Tl can be too wide as well as too narrow."], "caution": "Some of these results are doubtful; see the notes after them.", "structure": {"cell": {"a": 7.61, "b": 4.69, "c": 9.847, "beta": 98.06}, "sites": [["K", "2e", 0.1518, 0.25, 0.3553], ["K", "2e", 0.2329, 0.25, 0.9232], ["Hg", "2e", 0.5169, 0.25, 0.6807], ["Te", "2e", 0.6938, 0.25, 0.3788], ["Se", "2e", 0.7943, 0.25, 0.8588]], "relaxed_in": "r²SCAN+rVV10", "starting_structure": "a calculated one from the Alexandria database"}, "values": {"filled_shells": {"K 3p": {"electrons_per_atom": 6.0, "centre_eV": -13.63, "lower_mark_eV": -13.7, "upper_mark_eV": -13.6}, "Hg 5d": {"electrons_per_atom": 9.9, "centre_eV": -6.73, "lower_mark_eV": -7.0, "upper_mark_eV": -6.4}, "Te 5s": {"electrons_per_atom": 1.9, "centre_eV": -10.6, "lower_mark_eV": -10.8, "upper_mark_eV": -7.9}, "Te 5p": {"electrons_per_atom": 5.0, "centre_eV": -1.65, "lower_mark_eV": -4.5, "upper_mark_eV": -0.6}, "Se 4p": {"electrons_per_atom": 5.2, "centre_eV": -1.07, "lower_mark_eV": -3.1, "upper_mark_eV": -0.4}}, "shares_within_0.3_eV_of_the_valence_band_top_percent": {"Se 4p": 68, "Te 5p": 26, "Hg 5d": 4, "the rest": 3}, "shares_within_0.3_eV_of_the_conduction_band_bottom_percent": {"Te 5p": 20, "Se 4p": 15, "Te 5s": 5, "Hg 5d": 1, "the rest": 58}, "shares_of_the_highest_filled_state_percent": {"Se 4p": 60, "Te 5p": 34, "Hg 5d": 5, "the rest": 1}, "shares_of_the_lowest_empty_state_percent": {"Te 5p": 18, "Se 4p": 14, "Te 5s": 5, "Hg 5d": 1, "the rest": 62}}, "ground_state": {"method": "r²SCAN+rVV10", "program": "our DFT code", "energy_above_hull_meV_per_atom": 21, "magnetic_order": "none"}, "notes_on_the_results": {"notes": ["The highest energy at which K 3p holds most of the states is −13.55 eV, and the next band begins 1.80 eV above that.", "The rest of the states lies in shells that aren't named, such as most elements' outer s, or in no orbital, as between the atoms. At the conduction-band bottom it is so large that the named shells are a poor description. Most metals' empty p shells aren't projected on, so their neighbours' counts and shares take in part of that weight.", "The remaining notes are on the crystal's structure and ground state.", "The crystal's relaxation moved far from the starting structure."]}, "run_times": {"this_property": ["Our DFT code, r²SCAN+rVV10 single point with density of states (10 atoms, 72 k-points, 576-point k-mesh for the density of states): 36 s on 16 vCPUs (AMD EPYC)."]}}